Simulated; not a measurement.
{"material": "amorphous SiO₂/largely crystalline HfO₂ with an oxide layer of V, at 10.9×10¹⁴ cations/cm²", "family": "thinner and thicker dipole layers between amorphous silica and largely crystalline hafnia", "design": {"dopant": "V", "codopant": null, "share": 50, "cations": 12}, "added_cations_1e14_per_cm2": {"V": 10.88}, "method": "Learned potentials made this structure. NEP89 quenched the two films, and PET-MAD relaxed them, and then, with every mass set to 25 u, melted the middle of the stack at 5000 K, held it at 3200 K for 4.5 ps, cooled it to 1400 K in 9 ps and then to 100 K, and relaxed it. r²SCAN at 500 eV (PAW, Γ point, dipole correction) then relaxed it for up to 12 steps, towards 0.12 eV/Å. Atoms tagged 0 stayed where the potentials put them, and those tagged 2 moved as one body. The undoped stacks' and crystalline oxides' values were calculated beforehand in the DFT code, with the same PAW files. A threshold shift is the vacuum step of a blank, which is the same stack with a layer of HfO₂, less this stack's. Each film's order is measured by the strongest Bragg peak of its outermost 12 cations, which is 1 in a perfect crystal. With only that many atoms, even a glass has a sizeable peak by chance. They are mostly atoms that are held during the melt, so either film can be less ordered nearer the layer. A cell counts only if a chain of bonds to oxygen joins the silica to the hafnia. By our own rule, a bond is within 1.25 times the sum of two covalent radii, or 3.1 Å for Ag, Cd, Hg, Tl, Pb, Bi and Po. This test wasn't applied to the blank's cells, or to those of the check against measurements. The blank's layer has as many cations as this one. What HSE06 adds to the blank is taken from a blank with eight.", "check_against_measurements": "At this dose the method failed its check. With La, Al and Y, mean shifts from the blank were 0.37 V off, where predicting no shift gives 0.29, though the three came out in the measured order. From the stack with no layer, which wasn't the check's zero, they were 0.20 V off. The measured values were interpolated or scaled from other doses, and the other elements and quantities are unchecked at this one. No measured shift was compared for V.", "limits": "There is no silicon channel, gate metal or fixed charge, and the layer was put at the interface by hand. The potentials have no explicit long-range electrostatics. PET-MAD's energies favour large dipoles more than r²SCAN's do, so it probably exaggerates differences between layers. The slab's free faces can set its gap. The melt's height is fixed by an assumed volume for each oxide, which the added thickness mostly repeats.", "zero_of_the_shifts": "The blank only adds HfO₂ to HfO₂, which should shift nothing, yet its vacuum step lies 0.41 ± 0.05 V from that of the stack with no layer, for an unknown cause. So the zero of these shifts is unsure by about that much, and those from the blank were mostly more negative than the measured ones.", "threshold_shift_of_all_cells_V": {"mean": -0.652, "standard_error": 0.079, "cells": 111, "mean_from_the_stack_with_no_layer": -0.259}, "r2SCAN": {"vacuum_step_hafnia_less_silica_eV": -0.538, "slab_gap_eV": 1.725, "highest_filled_state_shares": {"Si": 0.0, "O": 0.95, "Hf": 0.05, "V": 0.0}, "lowest_empty_state_shares": {"Si": 0.01, "O": 0.28, "Hf": 0.0, "V": 0.71}, "threshold_shift_V": -1.188, "largest_force_left_eV_per_angstrom": 0.191, "dopants": {"V": {"effective_coordination_number": 3.84, "oxygen_bond_angstrom": 1.719, "share_of_its_oxygens_on_Si": 0.24, "share_of_its_oxygens_on_Hf": 0.38}}, "strongest_Bragg_peak_of_the_outermost": {"Hf": 1.0, "Si": 0.78}, "fewest_bonds_to_cut_to_part_the_films": 6, "Si_O_Si_bridges": 43, "oxygens_on_one_Si": 10, "O_O_bonds": 0}, "structure_from_the_learned_potentials": {"cell_angstrom": [10.5, 10.5, 32.0], "elements": "Si Si O O O O Si Si O Si Si Si O O Si O O O O O Si Si Si O Si Si O O Si Si O Si O O O O O Si Si O O O O O O O O O O O Si O Si O O O Si O O O Si O O O O O O O O Si Si O O O O O O O O Hf Hf O Hf Hf O O Hf O O Hf Hf O O O Hf O O O O O O O Hf O O Hf Hf Hf Hf O O Hf Hf O O O Hf Hf O O O O O O Hf O O Hf Hf O O O O Hf O O Hf O O O Hf O Hf O V V O O O O O O V V O O O O O O O V O V O O V O O V O O O V O O V O O O O O O O V V", "tags": "010100010111011111010101011000001110111100011011101101011010000110011010122222112222222112211212121211111112222112212221112122121212211111221111111111111111111111111111111111111111111111", "positions_angstrom": [[0.085, 1.847, 6.445], [1.031, 8.092, 9.422], [5.733, 1.923, 9.107], [9.373, 2.451, 12.308], [9.48, 2.924, 5.814], [9.494, 8.159, 6.385], [8.336, 3.964, 6.44], [1.067, 9.652, 12.045], [6.788, 7.422, 6.155], [3.023, 3.435, 11.433], [6.845, 1.175, 9.998], [5.052, 1.106, 12.235], [6.843, 3.628, 5.866], [6.406, 8.472, 11.881], [5.567, 9.194, 10.693], [3.333, 4.871, 12.115], [6.602, 10.081, 9.785], [6.454, 5.42, 16.024], [8.656, 5.58, 6.336], [5.592, 3.335, 14.638], [0.212, 9.227, 6.736], [10.344, 3.589, 11.626], [4.4, 2.756, 8.712], [9.87, 4.951, 12.371], [8.275, 7.118, 6.817], [8.805, 7.14, 9.892], [1.516, 8.901, 10.725], [4.267, 8.167, 5.374], [3.259, 9.254, 6.124], [3.869, 7.798, 8.492], [1.657, 8.867, 6.012], [5.261, 3.991, 6.127], [2.134, 2.731, 17.232], [8.116, 5.986, 10.842], [2.754, 7.066, 13.602], [4.216, 2.88, 5.502], [4.59, 10.27, 11.428], [4.725, 2.009, 14.95], [6.188, 4.863, 14.523], [3.482, 3.422, 9.876], [1.594, 2.156, 5.896], [10.28, 0.24, 6.249], [2.362, 7.375, 8.92], [4.779, 8.103, 9.806], [5.249, 5.948, 18.875], [8.092, 7.309, 8.437], [8.344, 1.604, 9.593], [3.93, 2.258, 12.055], [7.43, 4.9, 13.436], [3.715, 9.208, 7.694], [8.435, 5.746, 12.466], [8.747, 8.521, 10.763], [5.203, 6.975, 6.053], [8.436, 7.267, 13.06], [8.313, 3.641, 8.021], [8.296, 10.006, 12.958], [7.994, 8.586, 12.212], [0.012, 2.103, 8.046], [10.41, 6.938, 9.659], [4.516, 6.73, 7.492], [3.172, 1.799, 6.173], [5.078, 5.465, 5.427], [3.427, 1.845, 7.784], [1.425, 3.205, 11.725], [9.975, 3.651, 10.063], [3.462, 0.288, 5.616], [4.916, 3.97, 7.739], [5.202, 0.896, 13.842], [6.483, 1.544, 11.56], [9.313, 2.744, 8.915], [3.48, 5.61, 13.55], [0.502, 9.185, 8.354], [8.297, 2.578, 22.971], [4.395, 4.285, 24.814], [1.918, 2.53, 26.571], [4.727, 6.035, 26.625], [9.977, 2.527, 26.626], [1.918, 6.032, 26.572], [8.798, 5.162, 18.596], [0.405, 0.875, 18.779], [3.284, 9.532, 25.098], [7.167, 9.533, 26.57], [5.872, 7.781, 26.2], [0.621, 4.277, 26.201], [4.395, 0.783, 24.815], [1.867, 7.782, 24.613], [0.62, 7.778, 26.2], [2.981, 6.158, 22.702], [2.478, 8.609, 20.663], [0.623, 0.778, 26.201], [8.535, 9.53, 25.098], [10.193, 9.716, 19.365], [8.526, 5.533, 22.935], [9.647, 0.779, 24.813], [4.35, 2.546, 21.306], [7.117, 7.778, 24.613], [2.378, 0.459, 18.317], [1.918, 9.53, 26.571], [0.475, 6.154, 23.092], [7.169, 6.033, 26.573], [0.525, 2.605, 22.811], [2.987, 9.491, 22.977], [6.883, 4.181, 22.436], [4.119, 4.37, 17.026], [10.204, 1.059, 16.842], [1.677, 7.938, 22.504], [1.706, 4.298, 22.525], [3.284, 6.034, 25.099], [5.87, 0.781, 26.201], [4.726, 9.531, 26.625], [7.165, 2.53, 26.57], [4.244, 9.579, 21.064], [9.349, 9.211, 21.105], [9.978, 6.028, 26.623], [1.867, 4.281, 24.615], [1.117, 5.231, 16.895], [8.534, 2.528, 25.099], [8.535, 6.029, 25.098], [4.724, 2.534, 26.627], [5.055, 7.718, 21.079], [3.03, 2.573, 23.002], [5.924, 5.989, 22.597], [9.645, 4.277, 24.815], [4.107, 2.348, 19.122], [3.284, 2.533, 25.098], [7.117, 0.78, 24.614], [8.011, 3.741, 20.671], [5.87, 4.282, 26.202], [9.635, 2.55, 21.296], [7.115, 4.282, 24.615], [7.313, 0.614, 18.163], [1.867, 0.783, 24.614], [9.646, 7.78, 24.811], [6.673, 7.894, 22.399], [8.745, 0.757, 21.266], [0.019, 4.618, 21.173], [7.077, 0.783, 22.496], [8.69, 3.196, 16.79], [4.396, 7.783, 24.812], [9.977, 9.528, 26.625], [1.693, 0.848, 22.472], [8.176, 9.461, 22.978], [4.357, 5.81, 20.875], [5.66, 9.729, 22.554], [1.844, 4.01, 16.034], [2.088, 0.726, 14.314], [4.688, 1.493, 16.487], [5.036, 5.796, 13.854], [2.637, 6.182, 19.725], [1.013, 8.152, 15.858], [2.331, 10.378, 12.787], [10.45, 0.272, 11.788], [1.165, 7.504, 14.263], [9.797, 6.078, 21.835], [2.837, 8.104, 18.007], [0.231, 7.488, 21.059], [6.022, 1.192, 20.706], [3.009, 4.098, 21.045], [0.312, 7.278, 18.371], [0.467, 3.31, 15.275], [2.745, 4.747, 14.725], [6.52, 0.011, 19.414], [3.088, 2.178, 14.604], [3.45, 1.669, 17.8], [2.48, 10.24, 15.466], [0.301, 6.177, 14.507], [5.549, 4.949, 17.554], [8.491, 1.593, 14.581], [0.443, 9.665, 22.437], [9.567, 2.231, 15.833], [3.256, 0.828, 21.174], [9.623, 2.51, 19.141], [5.754, 2.486, 22.808], [8.236, 3.711, 18.824], [0.812, 1.428, 20.673], [7.34, 9.292, 20.369], [1.937, 7.61, 19.2], [5.515, 4.184, 20.891], [9.05, 6.9, 16.449], [6.559, 3.648, 18.241], [0.302, 0.859, 14.231], [8.398, 7.34, 21.395], [0.425, 8.552, 13.072], [4.933, 9.898, 19.138], [9.376, 0.921, 13.132], [0.092, 6.838, 16.742]]}, "structure_after_r2SCAN": {"cell_angstrom": [10.5, 10.5, 32.0], "elements": "Si Si O O O O Si Si O Si Si Si O O Si O O O O O Si Si Si O Si Si O O Si Si O Si O O O O O Si Si O O O O O O O O O O O Si O Si O O O Si O O O Si O O O O O O O O Si Si O O O O O O O O Hf Hf O Hf Hf O O Hf O O Hf Hf O O O Hf O O O O O O O Hf O O Hf Hf Hf Hf O O Hf Hf O O O Hf Hf O O O O O O Hf O O Hf Hf O O O O Hf O O Hf O O O Hf O Hf O V V O O O O O O V V O O O O O O O V O V O O V O O V O O O V O O V O O O O O O O V V", "tags": "010100010111011111010101011000001110111100011011101101011010000110011010122222112222222112211212121211111112222112212221112122121212211111221111111111111111111111111111111111111111111111", "positions_angstrom": [[0.085, 1.847, 6.445], [1.038, 8.097, 9.431], [5.733, 1.923, 9.107], [9.486, 2.399, 12.395], [9.48, 2.924, 5.814], [9.494, 8.159, 6.385], [8.336, 3.964, 6.44], [1.196, 9.513, 12.179], [6.788, 7.422, 6.155], [3.093, 3.35, 11.486], [6.857, 1.149, 9.954], [5.109, 1.016, 12.202], [6.843, 3.628, 5.866], [6.489, 8.435, 11.829], [5.627, 9.143, 10.652], [3.5, 4.691, 12.283], [6.625, 10.053, 9.725], [6.844, 5.244, 15.946], [8.656, 5.58, 6.336], [5.758, 3.287, 14.476], [0.212, 9.227, 6.736], [10.405, 3.545, 11.644], [4.4, 2.756, 8.712], [9.974, 4.946, 12.334], [8.275, 7.118, 6.817], [8.848, 7.139, 9.865], [1.521, 8.842, 10.772], [4.267, 8.167, 5.374], [3.259, 9.254, 6.124], [3.869, 7.798, 8.492], [1.657, 8.867, 6.012], [5.261, 3.991, 6.127], [2.561, 2.898, 17.436], [8.182, 5.975, 10.803], [2.775, 6.848, 13.668], [4.216, 2.88, 5.502], [4.64, 10.19, 11.397], [5.004, 1.923, 14.896], [6.377, 4.799, 14.459], [3.545, 3.405, 9.928], [1.594, 2.156, 5.896], [10.28, 0.24, 6.249], [2.362, 7.375, 8.92], [4.811, 8.057, 9.788], [5.932, 5.942, 18.786], [8.092, 7.309, 8.437], [8.355, 1.579, 9.555], [3.906, 2.088, 12.071], [7.54, 4.852, 13.315], [3.715, 9.208, 7.694], [8.541, 5.741, 12.409], [8.821, 8.518, 10.739], [5.203, 6.975, 6.053], [8.52, 7.253, 13.025], [8.313, 3.641, 8.021], [8.366, 9.998, 12.928], [8.069, 8.577, 12.187], [0.012, 2.103, 8.046], [10.439, 6.915, 9.613], [4.516, 6.73, 7.492], [3.172, 1.799, 6.173], [5.078, 5.465, 5.427], [3.427, 1.845, 7.784], [1.485, 3.188, 11.716], [9.972, 3.599, 10.097], [3.462, 0.288, 5.616], [4.916, 3.97, 7.739], [5.381, 0.791, 13.786], [6.51, 1.502, 11.515], [9.313, 2.744, 8.915], [3.647, 5.485, 13.687], [0.502, 9.185, 8.354], [9.234, 2.648, 22.991], [5.363, 4.342, 24.843], [2.886, 2.587, 26.601], [5.695, 6.092, 26.654], [10.945, 2.585, 26.655], [2.886, 6.09, 26.601], [9.674, 5.176, 18.539], [1.344, 0.996, 18.792], [4.252, 9.589, 25.128], [8.135, 9.591, 26.599], [6.84, 7.838, 26.229], [1.589, 4.334, 26.23], [5.363, 0.84, 24.844], [2.835, 7.84, 24.642], [1.588, 7.836, 26.229], [3.927, 6.218, 22.692], [3.412, 8.668, 20.723], [1.591, 0.835, 26.23], [9.503, 9.588, 25.127], [11.294, 9.787, 19.448], [9.471, 5.595, 22.967], [10.615, 0.836, 24.843], [5.274, 2.596, 21.332], [8.085, 7.836, 24.642], [3.275, 0.764, 18.232], [2.886, 9.587, 26.601], [1.422, 6.198, 23.134], [8.137, 6.091, 26.602], [1.448, 2.669, 22.845], [3.942, 9.55, 23.014], [7.785, 4.252, 22.498], [4.822, 3.964, 17.297], [10.762, 0.904, 16.976], [2.62, 8.022, 22.559], [2.63, 4.344, 22.555], [4.252, 6.091, 25.128], [6.838, 0.838, 26.23], [5.694, 9.588, 26.654], [8.133, 2.587, 26.599], [5.189, 9.623, 21.106], [10.295, 9.278, 21.125], [10.946, 6.086, 26.652], [2.835, 4.338, 24.644], [1.256, 5.154, 16.93], [9.502, 2.585, 25.129], [9.502, 6.086, 25.127], [5.692, 2.592, 26.656], [6.01, 7.746, 21.103], [3.97, 2.644, 23.02], [6.868, 6.055, 22.695], [10.613, 4.334, 24.844], [5.111, 2.314, 19.17], [4.252, 2.591, 25.127], [8.085, 0.838, 24.643], [8.894, 3.826, 20.698], [6.837, 4.34, 26.231], [10.55, 2.622, 21.338], [8.082, 4.34, 24.645], [8.118, 0.666, 18.121], [2.835, 0.841, 24.643], [10.613, 7.837, 24.84], [7.624, 7.922, 22.44], [9.666, 0.826, 21.276], [0.926, 4.692, 21.186], [8.011, 0.819, 22.521], [9.235, 3.041, 16.925], [5.364, 7.84, 24.841], [10.945, 9.586, 26.654], [2.624, 0.915, 22.498], [9.138, 9.511, 22.986], [5.186, 5.891, 20.905], [6.619, 9.747, 22.599], [2.027, 3.916, 16.157], [2.296, 0.589, 14.427], [5.295, 1.493, 16.431], [5.199, 5.797, 13.948], [3.462, 6.306, 19.741], [1.319, 7.938, 15.959], [2.496, 10.142, 12.937], [10.626, 0.196, 11.942], [1.211, 7.313, 14.367], [10.734, 6.14, 21.883], [3.403, 8.293, 18.036], [1.181, 7.558, 21.119], [6.896, 1.143, 20.742], [3.885, 4.133, 21.035], [0.955, 7.309, 18.571], [0.778, 3.093, 15.315], [3.089, 4.633, 14.964], [7.405, 0.006, 19.397], [3.349, 2.018, 14.75], [4.29, 2.071, 17.795], [2.594, 10.124, 15.619], [0.245, 6.069, 14.616], [6.24, 4.809, 17.61], [8.783, 1.361, 14.741], [1.391, 9.747, 22.466], [9.983, 1.964, 15.962], [4.176, 0.873, 21.2], [10.477, 2.588, 19.157], [6.694, 2.524, 22.814], [9.099, 3.743, 18.886], [1.726, 1.544, 20.69], [8.321, 9.348, 20.335], [2.656, 7.72, 19.301], [6.388, 4.29, 20.96], [9.346, 7.24, 16.917], [7.357, 3.721, 18.37], [0.531, 0.79, 14.297], [9.347, 7.386, 21.4], [0.514, 8.424, 13.178], [5.856, 9.815, 19.169], [9.512, 0.853, 13.202], [0.362, 6.832, 17.068]]}, "notes_on_the_results": {"note": "This is one small cell. Its step scatters from cell to cell by 0.6 to 1.2 V, depending on the layer, so only the mean of many is a prediction. A state's shares are as the DFT code divides it among the atoms, and another division would give other shares. In 27 of the 111 cells in the mean, cutting 3 bonds or fewer would part the two films. The other 84 have a mean shift of −0.61 ± 0.08 V."}, "run_times": ["melt and quench of 2 cells with the learned potential PET-MAD, 64 runs (186 atoms): 2,496 to 8,073 s each on 4 vCPUs (AMD EPYC, Intel Xeon).", "r²SCAN relaxation, 127 runs (186 atoms): 136 to 1,476 s each on 16 vCPUs (AMD EPYC, Intel Xeon).", "HSE06 single point, 4 runs (186 atoms): 783 to 1,793 s each on 16 vCPUs (AMD EPYC, Intel Xeon)."]}